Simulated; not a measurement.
{"formula": "GdSI", "space_group": "Pmmn", "property": "Bader charges", "method": {"name": "r²SCAN+rVV10, with Bader's analysis of the density", "program": "our DFT code", "known_error": "In our tests on over 100 crystals, our DFT code's and VASP's mean charges of an element differed by 0.01 e in the median, and by about 0.3 e at most, in perchlorates, where our DFT code's match a calculation with all the electrons."}, "notes": ["A Bader charge is not an oxidation state: in a salt it's usually smaller, and in an alloy it also counts how the atoms share the space.", "Our own script averages the atoms' charges, and gives any maximum of the density on a bond between two like atoms of a non-metal or metalloid to those atoms.", "The values leave out spin–orbit coupling.", "The remaining notes are on the crystal's structure and ground state.", "The gap in r²SCAN+rVV10 is typically 20 to 30% too narrow, by our tests.", "With spin–orbit coupling a gap in r²SCAN+rVV10 is usually too narrow, so it needn't be nearer the real one than the gap without.", "r²SCAN+rVV10 can choose the wrong magnetic order, or give one to a crystal that really has none."], "structure": {"origin_choice": 2, "cell": {"a": 4.232, "b": 5.376, "c": 9.202}, "sites": [["Gd", "2a", 0.25, 0.25, 0.1248], ["S", "2b", 0.25, 0.75, 0.0688], ["I", "2b", 0.25, 0.75, 0.6346]], "relaxed_in": "r²SCAN+rVV10", "starting_structure": "a calculated one from the Materials Project"}, "values": {"mean_charges_e": {"Gd": 1.93, "S": -1.29, "I": -0.63}, "mean_basin_volumes_Å3": {"Gd": 17.3, "S": 32.8, "I": 53.8}}, "ground_state": {"method": "r²SCAN+rVV10", "program": "our DFT code", "energy_above_hull_meV_per_atom": 14, "magnetic_order": "antiferromagnetic"}, "notes_on_the_results": {"notes": ["The remaining notes are on the crystal's structure and ground state.", "The crystal lies 14 meV per atom above another structure of this formula, one built by analogy with a form of SmSI, in space group R-3m."]}, "run_times": {"this_property": ["Our DFT code, r²SCAN+rVV10 single point with Bader charges (12 atoms, 108 k-points, spin-polarised): 47 s on 16 vCPUs (AMD EPYC)."]}}